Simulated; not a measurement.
{"formula": "CsAg2AuS2", "space_group": "C2/m", "property": "Mössbauer parameters", "of": {"nucleus": "197Au"}, "method": {"name": "r²SCAN+rVV10", "program": "dft", "known_error": "Those of linear gold(I) were 11 to 38% too small, and those of square-planar gold(III) up to 1.9 mm/s off, most of all where the measured one is near zero."}, "notes": ["Spin–orbit coupling is left out, which can move the gradients at and beside Au. In our tests it moved some heavy elements' by next to nothing, and Bi's in Bi₂Se₃ by over half.", "The line was fitted to shifts from −1.47 to +2.45 mm/s, so one outside that range may be further off.", "The remaining notes are on the crystal's structure and ground state.", "r²SCAN+rVV10 puts Cu's and Ag's filled d levels too high, so such a compound's gap is typically 0.6 to 1.1 eV too narrow, and can close."], "structure": {"cell": {"a": 10.511, "b": 5.871, "c": 5.5, "beta": 92.16}, "sites": [["Cs", "2a", 0, 0, 0], ["Ag", "4f", 0.25, 0.25, 0.5], ["Au", "2d", 0, 0.5, 0.5], ["S", "4i", 0.3353, 0, 0.2043]], "relaxed_in": "r²SCAN+rVV10", "starting_structure": "a calculated one from the Open Quantum Materials Database"}, "values": {"sites": {"Au": {"isomer_shift_mm_per_s": null, "quadrupole_splitting_mm_per_s": -5.26, "Vzz_1e21_V_per_m2": -49.5, "asymmetry": 0.08, "Vzz_axis": "towards a neighbouring S"}}}, "ground_state": {"method": "r²SCAN+rVV10", "program": "dft", "energy_above_hull_meV_per_atom": 5, "magnetic_order": "none"}, "notes_on_the_results": {"notes": ["The parameters are for atoms at rest. Velocities are for the γ ray of 77.3 keV. The splitting has the sign of eQVzz, for the ground level's tabulated quadrupole moment Q of +547 mb (Stone, IAEA, INDC(NDS)-0833, 2021).", "At Au the isomer shift comes out as +2.48 mm/s.", "By Löwdin's projections in the DFT code, Au's d orbitals hold 9.67 electrons, and dxy + dx²−y² − (dxz + dyz)/2 − dz² is +0.24, with z along the axis of Vzz. These counts move charge from anions to cations, so they compare only between sites with like neighbours, and to about 0.03 electron. A positive imbalance makes Vzz more positive, but uneven p orbitals, which aren't counted, often outweigh it.", "The isomer shift is against a source in Pt, from the density at the nucleus by a straight line that is fitted to the measured shifts of 12 sites. It misses those by nearly a fifth of their range, so the shift isn't given as a value."]}, "run_times": {"this_property": ["r²SCAN+rVV10 single point with electric field gradients (6 atoms, 240 k-points): 25 s on 4 vCPUs (Intel Xeon).", "r²SCAN+rVV10 single point (6 atoms, 240 k-points): 29 s on 4 vCPUs (Intel Xeon).", "Together these used 3.6 vCPU-minutes."]}}